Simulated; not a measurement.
{"formula": "Sr3O2(AsO4)", "space_group": "Cmc2_1", "property": "Bader charges", "method": {"name": "r²SCAN, with Bader's analysis of the density", "program": "our DFT code", "known_error": "In our tests on over 100 crystals, our DFT code's and VASP's mean charges of an element differed by 0.01 e in the median, and by about 0.3 e at most, in perchlorates, where our DFT code's match a calculation with all the electrons."}, "notes": ["Sites are numbered by element in the order of the structure's list, and are given only where an element's atoms differ by 0.05 e or more.", "A Bader charge is not an oxidation state: in a salt it's usually smaller, and in an alloy it also counts how the atoms share the space.", "Our own script averages the atoms' charges, and gives any maximum of the density on a bond between two like atoms of a non-metal or metalloid to those atoms.", "The remaining notes are on the crystal's structure and ground state.", "Where the moments lie on non-metals, the gap in r²SCAN can be far narrower than a hybrid functional's.", "r²SCAN can choose the wrong magnetic order, or give one to a crystal that really has none."], "caution": "The crystal's structure or ground state is in some doubt; see the notes after the results.", "values": {"mean_charges_e": {"Sr": 1.63, "As": 2.76, "O": -1.27}, "charges_of_unlike_sites_e": {"O1": -1.33, "O2": -1.32, "O3": -1.33, "O4": -1.17}, "mean_basin_volumes_Å3": {"Sr": 17.6, "As": 8.2, "O": 17.7}}, "structure": {"cell": {"a": 9.915, "b": 12.426, "c": 5.418}, "sites": [["Sr", "4a", 0, 0.1035, 0], ["Sr", "8b", 0.1947, 0.3915, 0.0338], ["As", "4a", 0, 0.3057, 0.5755], ["O", "4a", 0, 0.2945, 0.2637], ["O", "4a", 0, 0.4353, 0.6765], ["O", "8b", 0.1375, 0.2453, 0.7011], ["O", "8b", 0.1619, 0.009, 0.2688]], "relaxed_in": "r²SCAN", "starting_structure": "a calculated one from the Alexandria database"}, "ground_state": {"method": "r²SCAN", "program": "our DFT code", "energy_above_hull_meV_per_atom": 83, "magnetic_order": "antiferromagnetic"}, "notes_on_the_results": {"notes": ["The remaining notes are on the crystal's structure and ground state.", "In its magnetic order, a distortion strains the crystal by up to 0.4% and shifts atoms by up to 0.08 Å, which is averaged out in the structure that is given."]}, "run_times": {"this_property": ["Our DFT code, r²SCAN single point with Bader charges (40 atoms, 64 k-points, spin-polarised): 2.1 min on 16 vCPUs (AMD EPYC)."]}}